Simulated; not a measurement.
{"formula": "Li2NbF6", "space_group": "P-31m", "property": "pair of antisites", "of": {"defect": "Li and Nb on each other's sites", "charge": 0}, "method": {"name": "r²SCAN supercell, relaxed in a fixed cell", "program": "dft", "known_error": "It wasn't checked against measurement; in our tests larger cells changed it by up to 0.52 eV, and may change it by more where the two atoms aren't neighbours or leave their sites."}, "notes": ["Two nearby atoms of unlike elements, from among Li and Nb, were exchanged in an antiferromagnetic supercell of 108 atoms that repeats every 9.9 Å, and all atoms were relaxed in the fixed cell.", "Only the neutral defect was calculated, though in a crystal with a gap a charged one may cost less.", "The remaining notes are on the crystal's structure and ground state.", "r²SCAN can choose the wrong magnetic order, or give one to a crystal that really has none."], "caution": "Some of these results are doubtful; see the notes after them.", "values": {"energy_to_exchange_two_nearby_atoms_eV": 3.83}, "structure": {"cell": {"a": 4.914, "c": 4.628}, "sites": [["Li", "2c", "1/3", "2/3", 0], ["Nb", "1b", 0, 0, 0.5], ["F", "6k", 0.3251, 0, 0.2429]], "relaxed_in": "r²SCAN", "starting_structure": "a measured one from the Crystallography Open Database"}, "ground_state": {"method": "r²SCAN", "program": "dft", "energy_above_hull_meV_per_atom": 2, "magnetic_order": "antiferromagnetic", "kind_of_order_is_decided_in_this_method": false}, "notes_on_the_results": {"notes": ["Those differ slightly, which adds to the error of any difference between the runs, and can by itself fail a check.", "The cheapest pair is Li–Nb (3.69 Å), whose exchange takes 3.83 eV.", "The mean distance to the atoms that were nearest to each site goes from 2.00 to 2.09 Å with Nb on Li's site (6 F, which end at 1.96 to 2.18 Å) and from 1.99 to 2.26 Å with Li on Nb's site (6 F, which end at 1.82 to 2.99 Å). Those atoms are each site's nearest before the swap, and needn't be so afterwards. The distances that shorten by 0.4 Å or more, to under 3.6 Å, are 1 F–Nb from 3.41 to 2.03 Å, 1 F–Nb from 3.55 to 2.06 Å, 2 Li–Nb from 3.69 to 3.23 Å, 4 Li–Li from 3.66 to 3.14 Å, 2 Li–Li from 3.67 to 3.21 Å, 1 F–Nb from 3.88 to 3.35 Å and 11 more, which may include new bonds. In all, 1 Li and 2 F move by 0.6 to 1.0 Å.", "The exchanged atoms' moments: Nb +0.7 μB, against −0.5 on its own site. Each is counted in a sphere whose size follows the atom's shortest bond, so part of a change can come from that. It has a net moment of 4.00 μB. The crystal's gap in r²SCAN is 0.74 eV, and the swap leaves 1.0 empty states in it, about 0.4 eV above the valence band. Further empty levels lie down to about 0.2 eV under the conduction band, and its filled levels lie up to about 0.1 eV above the valence band.", "A learned potential (PET-OMat) gave DFT its first guesses, and found no other low minimum by pushing the atoms around this pair, leaving aside any in which it goes back. Also relaxed: Li–Nb (3.64 Å), at the same energy; another Li–Nb (3.69 Å), 0.01 eV higher; another Li–Nb (3.64 Å), 0.01 eV higher.", "The remaining notes are on the crystal's structure and ground state.", "The magnetic order is undecided, since the lowest states are too close to rank with confidence.", "In its magnetic order, a distortion strains the crystal by up to 1.5% and shifts atoms by up to 0.02 Å, which is averaged out in the structure that is given.", "Without a U, the gap in r²SCAN of a compound with moments on an open d shell can be several times too narrow."]}, "run_times": {"this_property": ["The learned potential PET-OMat, relaxations of a supercell with an antisite pair (108 atoms, 4 defect positions): 3.4 min on 16 vCPUs (AMD EPYC).", "r²SCAN relaxation in a fixed cell, 7 runs (108 atoms, 12 k-points, spin-polarised): from 3.2 min (7 steps) to 9.8 min (18 steps) on 16 vCPUs (AMD EPYC), summing to 42 min.", "r²SCAN single point, 17 runs (spin-polarised): from 9 s (36 atoms, 36 k-points) to 6.2 min (108 atoms, 40 k-points) on 16 vCPUs (AMD EPYC), summing to 50 min.", "r²SCAN relaxation in a fixed cell, with its SCF unconverged (108 atoms, 12 k-points, spin-polarised): 17 min on 16 vCPUs (AMD EPYC).", "r²SCAN relaxation in a fixed cell (108 atoms, 12 k-points, spin-polarised, 23 steps): 3.3 h on 32 vCPUs (AMD EPYC).", "Together these used 134 vCPU-hours.", "Its runs, timed or not, include those on the perfect crystal."]}}